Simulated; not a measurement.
{"formula": "Cs3NaRe6(CN)6Se8", "space_group": "Pmn2_1", "property": "spin–orbit splittings at the band edges", "method": {"name": "r²SCAN with spin–orbit coupling", "program": "dft", "known_error": "In our tests on 11 semiconductors with no atom heavier than tellurium, r²SCAN's split-off energies were typically 5% under the measured ones (in Carrier and Wei, arXiv:cond-mat/0403409), while its gaps are usually too narrow, and its spin splittings have had only one test against measurement (Sakano et al., arXiv:1205.3005)."}, "notes": ["The bands, and so the gap, were made self-consistent with spin–orbit coupling, with no atom moved.", "Coordinates of k are in the reciprocal axes of the conventional cell.", "The remaining notes are on the crystal's structure and ground state.", "The gap in r²SCAN is typically 20 to 30% too narrow, by our tests.", "With spin–orbit coupling a gap in r²SCAN is usually too narrow, so it needn't be nearer the real one than the gap without."], "caution": "Some of these results are doubtful; see the notes after them.", "values": {"r²SCAN_gap_without_the_coupling_eV": 2.24, "r²SCAN_gap_with_the_coupling_eV": 2.09, "valence_top_at": "zone-boundary point k = (0.5, 0.5, 0.5)", "conduction_bottom_at": "Γ", "valence_spin_splitting_meV": 0, "valence_spin_splitting_coefficient_α_eV_Å": "under 0.05", "conduction_spin_splitting_meV": 0, "conduction_spin_splitting_coefficient_α_eV_Å": "under 0.05"}, "structure": {"cell": {"a": 11.381, "b": 8.907, "c": 14.017}, "sites": [["Cs", "2a", 0, 0.0602, 0], ["Cs", "4b", 0.2339, 0.4438, 0.2646], ["Na", "2a", 0, 0.5545, -0.006], ["Re", "2a", 0, 0.0538, 0.3987], ["Re", "2a", 0, 0.9124, 0.6489], ["Re", "4b", 0.1158, 0.122, 0.5549], ["Re", "4b", 0.1158, 0.844, 0.4922], ["C", "2a", 0, 0.1569, 0.2651], ["C", "2a", 0, 0.8124, 0.7848], ["C", "4b", 0.2461, 0.303, 0.9607], ["C", "4b", 0.2453, 0.7317, 0.0834], ["N", "2a", 0, 0.2302, 0.1961], ["N", "2a", 0, 0.7445, 0.8561], ["N", "4b", 0.1638, 0.3775, 0.946], ["N", "4b", 0.1622, 0.657, 0.0941], ["Se", "2a", 0, 0.1846, 0.7051], ["Se", "2a", 0, 0.3185, 0.4645], ["Se", "2a", 0, 0.6479, 0.5832], ["Se", "2a", 0, 0.7825, 0.3418], ["Se", "4b", 0.2209, 0.0508, 0.4019], ["Se", "4b", 0.2218, 0.9178, 0.6444]], "relaxed_in": "r²SCAN", "starting_structure": "a calculated one from the Materials Cloud three-dimensional crystals database, as copied in the data set Massive Atomic Diversity"}, "ground_state": {"method": "r²SCAN", "program": "dft", "energy_above_hull_meV_per_atom": 0, "magnetic_order": "none"}, "notes_on_the_results": {"notes": ["Without the coupling, the conduction edge at Γ has three levels within 107 meV. With it, the second pair of levels there lies 48 meV higher than the first, and the third 202 meV higher. The closest fit to one threefold level has a split-off energy of 162 meV, with the reverse of the coupling's sign in p orbitals. That doesn't count as a value, since without the coupling another level lies only 43 meV beyond them, and may be among those pairs.", "Without the coupling, the valence edge isn't a threefold level that lies clear of the other bands, so it gets no split-off energy.", "Spins at the valence edge: the band's two branches lie within 1 meV of each other. Near the zone-boundary point k = (0.5, 0.5, 0.5) they have no splitting that is linear in k, or one with a coefficient under 0.05 eV Å. The fit gives about 0.009, which is too small to be resolved here.", "Spins at the conduction edge: the band's two branches lie within 1 meV of each other. Near Γ they have no splitting that is linear in k, or one with a coefficient under 0.05 eV Å. The fit gives about 0.026, which is too small to be resolved here.", "The remaining notes are on the crystal's structure and ground state.", "The ground state's band edges weren't searched for again with spin–orbit coupling, so its gap with that may be too wide."]}, "run_times": {"this_property": ["r²SCAN+SOC single point with band energies (60 atoms, 8 k-points, with a search for the band edges over many further k-points): 26 min on 16 vCPUs (Intel Xeon)."]}}